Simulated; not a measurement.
{"formula": "SrLuCuS3", "space_group": "Cmcm", "property": "point defect", "of": {"defect": "Mg on Cu's site"}, "method": {"name": "r²SCAN supercell at one k-point, searched from several starting structures in PBEsol, corrected for its size, and set against HSE06's band edges", "program": "VASP 6.6.1, with our DFT code for the band edges and the permittivity, and pydefect 0.10.1 for the correction"}, "notes": ["Charges from +1 to −1 were calculated, in a supercell of 60 atoms whose images lie 10.0 Å apart. There, at one mean-value k-point, away from Γ, VASP relaxed ten defect structures with PBEsol, and then, with r²SCAN, the best at each charge that the defect held. A relaxation stops, often at its first step in the second functional, once it is predicted to gain under 4 meV more in the first or 8 meV in the second, and that gain is counted. One that runs out of steps may have up to 50 meV left. The size correction (after Kumagai and Oba) uses a static permittivity of 11.7 to 17.7 by axis.", "Only the nearest neighbours are listed, so longer bonds may be left out.", "The remaining notes are on the crystal's structure and ground state.", "r²SCAN puts Cu's and Ag's filled d levels too high, so such a compound's gap is typically 0.6 to 1.1 eV too narrow, and can close."], "caution": "Some of these results are doubtful; see the notes after them.", "structure": {"cell": {"a": 3.889, "b": 12.977, "c": 10.01}, "sites": [["Sr", "4c", 0, 0.2518, 0.25], ["Lu", "4a", 0, 0, 0], ["Cu", "4c", 0, 0.5283, 0.25], ["S", "4c", 0, 0.9256, 0.25], ["S", "8f", 0, 0.3653, 0.5648]], "relaxed_in": "r²SCAN", "starting_structure": "a measured one from the Crystallography Open Database"}, "values": {"host_band_gap_eV": 2.27, "stable_charges": [1, 0], "transition_levels": [{"charges": "+1/0", "above_valence_band_eV": 2.23, "below_conduction_band_eV": 0.04, "kind": "shallow donor"}], "formation_energy_with_fermi_level_at_valence_band_top_eV": {"+1": -0.24, "0": 1.99}, "formation_energy_with_fermi_level_in_mid_gap_eV": 0.9, "growth_for_these_energies": {"favours_the_defect": "most", "chemical_potentials_from_elements_at_0_K_eV": {"Mg": -2.13, "Cu": 0.0}, "in_equilibrium_with": ["elemental Cu", "solid SrS from the Materials Project", "solid SrLu₂S₄ from the Materials Project", "solid MgS from the Materials Project"]}}, "ground_state": {"method": "r²SCAN", "program": "our DFT code", "energy_above_hull_meV_per_atom": 0, "magnetic_order": "none"}, "notes_on_the_results": {"notes": ["Aligned by the mean electrostatic potential, HSE06's valence-band top lies 0.62 eV below r²SCAN's, and its conduction-band bottom 0.09 eV above r²SCAN's, whose gap is 1.56 eV with the supercell's settings. Unless it is said below, a deep level stays put while those edges move, so its depth changes by that edge's shift.", "The level (+1/0) is shallow: no deeper state of its electron was found by a search that began in PBEsol, and a hydrogen-like model with a calculated band mass of 0.58 free-electron masses binds it by roughly 0.038 eV.", "At a charge of +1, it has 4 S at 2.36 Å, where Cu had 4 S at 2.31 to 2.36 Å.", "At a charge of −1 the extra electrons spread widely from each of the search's usual starting structures that settled in PBEsol, whose conduction band lies too low. So four distorted starting structures were relaxed again at a k-point where that band lies 0.51 eV higher. None gave a settled structure with those electrons localised in the gap. A DX centre isn't ruled out.", "With the Fermi level less than 0.24 eV above the valence-band top its energy is below zero, so it would form until it had pushed the Fermi level back.", "The remaining notes are on the crystal's structure and ground state.", "An estimate puts this formula's other structure higher. It rests on a stored DFT result in our DFT code's r²SCAN+rVV10, shifted by a fit to the scale of our DFT code's r²SCAN. Only the shift depends on a structure that a learned potential relaxed."], "on_the_method": {"known_error": "Twenty donors' levels were 0.15 eV from measured ones on average, but the seven deeper than 0.1 eV were 0.4 off and the worst 1.4; formation energies were 0.5 eV off for Schottky and Frenkel pairs, nearly all in halides, and a like calculation of neutral oxygen vacancies was 0.8 eV off."}}, "run_times": {"this_property": ["Our DFT code, r²SCAN single point (12 atoms, 48 k-points): 11 s on 4 vCPUs (Intel Xeon).", "Our DFT code, HSE06 single point (12 atoms, 48 k-points): 44 s on 16 vCPUs (AMD EPYC).", "Our DFT code, r²SCAN single point with band energies (12 atoms, 96 k-points, bands at 4 k-points): 18 s on 4 vCPUs (Intel Xeon).", "Our DFT code, r²SCAN DFPT Γ-point phonons, permittivity and Born charges with their ground state (12 atoms, 81 k-points, further k-points of its own for the field's response): 51 s on 16 vCPUs (AMD EPYC).", "pydefect, finite-size charge corrections, 9 runs: 2 s each on 4 vCPUs (Intel Xeon), summing to 18 s.", "Its runs, timed or not, include those on the perfect crystal, and any on an element, but not those behind its hull of competing phases."]}}